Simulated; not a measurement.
{"formula": "BaHfN2", "space_group": "P4/nmm", "property": "point defect", "of": {"defect": "Ba on Hf's site"}, "method": {"name": "HSE06 supercell at one k-point, with the atoms held where r²SCAN left them after a search in PBEsol, and corrected for its size", "program": "VASP 6.6.1, with our DFT code for the band gap and the permittivities, and pydefect 0.10.1 for the correction", "known_error": "This sort of defect wasn't checked systematically, but donors' levels deeper than 0.1 eV were 0.3 eV from measured ones on average, and anion vacancies' 0.5 eV."}, "notes": ["Charges from +4 to −2 were calculated, in a supercell of 64 atoms whose images lie 11.7 Å apart. There, at one mean-value k-point, away from Γ, VASP relaxed 22 defect structures with PBEsol, and then, with r²SCAN, the best at each charge that the defect held. A relaxation stops, often at its first step in the second functional, once it is predicted to gain under 4 meV more in the first or 8 meV in the second, and that gain is counted. One that runs out of steps may have up to 50 meV left. The size correction (after Kumagai and Oba) uses a static permittivity of 20 to 31 by axis.", "This Ba has no valence electron left to give once the defect's charge is −2, so at +4 the further holes are on the host's atoms, some of which may have formed a new bond. Only the nearest neighbours are listed, so longer bonds may be left out.", "The remaining notes are on the crystal's structure and ground state.", "The gap in r²SCAN is typically 20 to 30% too narrow, by our tests."], "caution": "Some of these results are doubtful; see the notes after them.", "structure": {"origin_choice": 2, "cell": {"a": 4.132, "c": 8.394}, "sites": [["Ba", "2c", 0.25, 0.25, 0.3486], ["Hf", "2c", 0.25, 0.25, 0.9145], ["N", "2a", 0.75, 0.25, 0], ["N", "2c", 0.25, 0.25, 0.679]], "relaxed_in": "r²SCAN", "starting_structure": "a calculated one from the Materials Project"}, "values": {"host_band_gap_eV": 2.29, "stable_charges": null, "transition_levels": [{"charges": "+4/+3", "above_valence_band_eV": 0.24, "below_conduction_band_eV": 2.04}, {"charges": "+3/-1", "above_valence_band_eV": null, "below_conduction_band_eV": null}, {"charges": "-1/-2", "above_valence_band_eV": 1.44, "below_conduction_band_eV": 0.85}]}, "ground_state": {"method": "r²SCAN", "program": "our DFT code", "energy_above_hull_meV_per_atom": 0, "magnetic_order": "none"}, "notes_on_the_results": {"notes": ["VASP then ran HSE06 on seven of the defect's structures and on the perfect cell, with the atoms held. Those are the states that were stable in r²SCAN or might become so, and the hybrid hasn't tested any other charge. The valence-band top is the perfect cell's highest level, moved by r²SCAN's step from its k-point to the true top, and the gap of 2.3 eV is HSE06's by our DFT code. These values leave out spin–orbit coupling, which narrows the ground state's gap by 0.07 eV.", "The study in r²SCAN has these doubts. The closed shell at a charge of +2 came out unstable beside a stable open one, from whose structure it wasn't started. So a lower form or spin of it may have been missed, and its energy and levels aren't settled. Whether a charge more positive than 0 is stable isn't known, since that turns on an energy that this method can't give. The hybrid ran only on its structures, so a level beside a charge of +2 isn't settled here either.", "As the Fermi level rises through the gap, the defect's charge seems to go from +4 to +3, then −1, then −2. (+4/+3) lies 0.24 eV above the valence-band top and 2.04 eV below the conduction-band bottom. (+3/−1) isn't settled, and came out 0.43 eV above the valence-band top and 1.86 eV below the conduction-band bottom. It takes more than one electron at once (negative U), and there the charge +2 lies 0.50 eV higher, +1 lies 1.27 eV higher and 0 lies 0.39 eV higher. (−1/−2) lies 1.44 eV above the valence-band top and 0.85 eV below the conduction-band bottom.", "Counting from the valence-band top, the study from r²SCAN's energies, in the same gap, has (+4/+3) at 0.29 eV; (+3/−1) unsettled at 0.34 eV; (−1/−2) at 1.43 eV. Not all of that study's levels are settled.", "At a charge of −2, it has 5 N at 2.46 to 2.63 Å, where Hf had 5 N at 1.98 to 2.19 Å, and one N atom has moved 0.7 Å away from the defect's site. At a charge of −1, with one unpaired electron and 72% of the atoms' spin on one N, it has 5 N at 2.42 to 2.61 Å, where Hf had 5 N at 1.98 to 2.19 Å, and lies 0.3 Å off the site, and one N atom has moved 0.7 Å away from the defect's site. At a charge of +3, with one unpaired electron and 65% of the atoms' spin on three Hf and one Ba, it has 5 N at 2.59 to 2.98 Å, where Hf had 5 N at 1.98 to 2.19 Å, and lies 0.5 Å off the site, and 2 N atoms have moved 2.0 to 2.5 Å off their sites. At a charge of +4, it has 5 N at 2.59 to 3.00 Å, where Hf had 5 N at 1.98 to 2.19 Å, and lies 0.5 Å off the site, and 2 N atoms have moved 1.9 to 2.5 Å off their sites.", "At a charge of +3, HSE06 leaves a force of 1.5 eV/Å, net of any in the perfect cell, on an atom, so that state might gain up to some tenths of an eV by relaxing.", "That near the valence-band top, and at so high a charge, (+4/+3) may not lie in the gap at all, given the error of the correction for the cell's size."]}, "run_times": {"this_property": ["Our DFT code, r²SCAN single point (8 atoms, 64 k-points): 10 s on 4 vCPUs (Intel Xeon Platinum 8488C).", "Our DFT code, HSE06 single point with band energies (8 atoms, 64 k-points, bands at 1 k-point): 25 s on 16 vCPUs (AMD EPYC).", "Our DFT code, r²SCAN single point with band energies (8 atoms, 128 k-points, bands at 4 k-points): 8 s on 4 vCPUs (AMD EPYC).", "Our DFT code, r²SCAN DFPT Γ-point phonons, permittivity and Born charges with their ground state (8 atoms, 100 k-points, further k-points of its own for the field's response): 25 s on 16 vCPUs (AMD EPYC).", "pydefect, finite-size charge corrections, 29 runs: 2 to 4 s each on 4 vCPUs, summing to 81 s.", "Its runs, timed or not, include those on the perfect crystal, and the semilocal search for the defect's structures."]}}